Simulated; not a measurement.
{"formula": "MgHgTe2", "space_group": "P3m1", "property": "quasiparticle band gap", "method": {"name": "G₀W₀ from r²SCAN, without phonons or spin–orbit coupling, but for the values that name the coupling", "program": "dft", "known_error": "In our tests on 16 semiconductors with heavy atoms, none an oxide, G₀W₀ from r²SCAN missed the measured band gap by 0.2 eV on average without spin–orbit coupling, and by 0.13 with it."}, "notes": ["For the gap with spin–orbit coupling, each band edge is moved as the coupling moves it in r²SCAN.", "The DFT code gives the quasiparticle levels, and our own scripts extrapolate them in plane waves and k-points and interpolate them onto a denser mesh of k-points.", "The remaining notes are on the crystal's structure and ground state.", "The ground state's two gaps alone don't show whether spin–orbit coupling has inverted the bands."], "values": {"band_gap_eV": 1.17, "gap_type": "direct", "valence_top_at": "Γ", "conduction_bottom_at": "Γ", "least_direct_gap_eV": 1.17, "numerical_error_eV": 0.07, "quasiparticle_weight_at_valence_top": 0.73, "quasiparticle_weight_at_conduction_bottom": 0.76, "gap_between_the_same_states_in_r²SCAN_eV": 0.66, "gap_between_the_same_states_with_bare_exchange_eV": 5.4, "band_gap_with_spin_orbit_eV": 0.94, "least_direct_gap_with_spin_orbit_eV": 0.94}, "structure": {"cell": {"a": 4.589, "c": 7.479}, "sites": [["Mg", "1a", 0, 0, 0], ["Hg", "1b", "1/3", "2/3", 0.4932], ["Te", "1a", 0, 0, 0.6251], ["Te", "1b", "1/3", "2/3", 0.1143]], "relaxed_in": "r²SCAN+rVV10", "starting_structure": "a calculated one from the Alexandria database"}, "ground_state": {"method": "r²SCAN+rVV10", "program": "dft", "energy_above_hull_meV_per_atom": 15, "band_gap_eV": 0.64, "band_gap_with_spin_orbit_eV": 0.4, "magnetic_order": "none"}, "notes_on_the_results": {"notes": ["G₀W₀ starts from r²SCAN without rVV10, whose gap on this structure is 0.66 eV.", "On 108 k-points, with the screening and the empty bands cut off at 100 eV, G₀W₀'s gap is an unconverged 1.09 eV. Extrapolating the mesh, from 64 and 108 points, changes that by +0.05 eV. Extrapolating the basis, by runs with harder PAW files and cutoffs of up to 260 eV on a coarser mesh, and by a remainder that is fitted to higher cutoffs in small cells, changes it by +0.03 eV. The numerical error is about ±0.07 eV, mostly from the basis.", "With the coupling, r²SCAN's least direct gap is 0.43 eV. Its bands are taken not to be inverted, since the states on the gap's two sides don't exchange their weights on the elements."]}, "run_times": {"this_property": ["G₀W₀@r²SCAN quasiparticle energies with their ground state, 5 runs (4 atoms): from 9 s (2×2×2 k-mesh, 341 bands, 100 eV screening cutoff) to 79 s (2×2×2 k-mesh, 1,329 bands, 260 eV screening cutoff) on 4 vCPUs (Intel Xeon), summing to 3.0 min.", "G₀W₀@r²SCAN quasiparticle energies with their ground state (4 atoms, 108 k-points, 341 bands, 100 eV screening cutoff): 10 s on 16 vCPUs (AMD EPYC).", "r²SCAN+rVV10 single point with band energies, 2 runs (4 atoms, 240 k-points): 9 s (bands at 1 k-point) and 11 s (bands at 25 k-points) on 4 vCPUs (Intel Xeon).", "r²SCAN single point, 2 runs (4 atoms): 7 s (75 k-points) and 11 s (320 k-points) on 4 vCPUs (AMD EPYC).", "r²SCAN single point with band energies, 2 runs (4 atoms, 240 k-points): 9 s (bands at 7 k-points) and 19 s (bands at 117 k-points) on 4 vCPUs (AMD EPYC).", "r²SCAN+SOC single point with band energies (4 atoms, 144 k-points, with a search for the band edges over many further k-points): 7 s on 16 vCPUs (Intel Xeon).", "r²SCAN+SOC single point with band energies (4 atoms, 144 k-points, bands at 7 k-points): 27 s on 4 vCPUs (Intel Xeon).", "r²SCAN single point with band energies, 2 runs (4 atoms): 8 s (144 k-points, bands at 7 k-points) and 12 s (240 k-points, bands at 1 k-point) on 4 vCPUs (Intel Xeon).", "Together these used 24 vCPU-minutes."]}}